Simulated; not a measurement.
{"formula": "BaAlV2O8", "space_group": "P-3m1", "property": "plasma frequency and Fermi velocity", "method": {"name": "r²SCAN", "program": "The DFT code and BoltzTraP2 26.3.1", "known_error": "In our tests on 28 metals, its plasma frequencies missed the measured ones by 13% in the median and were mostly too high, most of all in the magnets Fe and FeSn, at 1.7 and 2.6 times the measured."}, "notes": ["BoltzTraP2 interpolated the bands from 375 irreducible k-points. The sums over the Fermi surface are at 300 K, without spin–orbit coupling. The plasma frequency is Drude's, unscreened. All electrons are taken to have one mean free path λ, which isn't calculated. Correlations that make electrons heavier are left out.", "These are the figures of the magnetic order that is given, and can change much with that order.", "The remaining notes are on the crystal's structure and ground state.", "r²SCAN can give a metal moments that are too large, or that the real one lacks, and can choose the wrong order."], "caution": "The crystal's structure or ground state is in some doubt; see the notes after the results.", "structure": {"cell": {"a": 5.41, "c": 7.103}, "sites": [["Ba", "1a", 0, 0, 0], ["Al", "1b", 0, 0, 0.5], ["V", "2d", "1/3", "2/3", 0.2674], ["O", "2d", "1/3", "2/3", 0.0333], ["O", "6i", 0.1588, 0.8412, 0.3407]], "relaxed_in": "r²SCAN", "starting_structure": "a calculated one from the Alexandria database"}, "values": {"plasma_frequency_eV": 1.09, "rms_fermi_velocity_1e5_m_per_s": 1.24, "resistivity_times_mean_free_path_1e-16_ohm_m2": 55.9, "lowest_plasma_frequency_eV": 0.62, "highest_plasma_frequency_eV": 1.26, "resistivity_times_mean_free_path_along_best_axis_1e-16_ohm_m2": 43.0, "resistivity_times_mean_free_path_along_worst_axis_1e-16_ohm_m2": 141, "spin_polarisation_of_current_percent": -100}, "ground_state": {"method": "r²SCAN", "program": "dft", "energy_above_hull_meV_per_atom": 92, "magnetic_order": "ferromagnetic", "kind_of_order_is_decided_in_this_method": false}, "notes_on_the_results": {"notes": ["The plasma frequency is 1.26 eV in the ab plane and 0.62 along c, with a root mean square of 1.09.", "The resistivity times λ is 43.0 × 10⁻¹⁶ Ω m² in the ab plane and 141 along c, with a harmonic mean of 55.9.", "The mean plasma frequency is 0.02 eV for the majority spin and 1.09 eV for the minority spin, which add in squares. In these sums the two spins have 0.00 and 0.44 states per eV and atom. With one relaxation time, the current's spin polarisation is 100%, in favour of the minority spin.", "The remaining notes are on the crystal's structure and ground state.", "The magnetic order is undecided, since a rougher run with opposed spins, which are slight within the atomic spheres, ended near or below parallel spins and wasn't followed up.", "The ground state's Fermi level lies about 0.5 eV below a gap of about 3.4 eV, with 1 hole between them for every 12 atoms. The crystal's carriers and moments are those of holes in its anions' p bands. A functional without exact exchange spreads such holes too far, and so can a hybrid on the same symmetric structure. A real crystal would probably trap them, on single anions or in bonds between two, and not be a magnetic metal."]}, "run_times": {"this_property": ["r²SCAN single point with band energies, 5 runs (12 atoms, 486 k-points, spin-polarised): from 19 s (bands at 60 k-points) to 25 s (bands at 320 k-points) on 16 vCPUs (AMD EPYC), summing to 1.9 min.", "BoltzTraP2, band interpolation and Boltzmann transport, 3 runs (12 atoms, 9 bands): from 3 s (60 irreducible k-points) to 3 s (375 irreducible k-points) on 4 vCPUs (Intel Xeon), summing to 9 s.", "Together these used 31 vCPU-minutes."]}}